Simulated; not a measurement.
{"subject": "Segregation of Ni in place of W to the coincidence interface of tetragonal WSi2(110) with Ti-terminated TiN(111)", "series": ["Guests in place of W at the coincidence interface of tetragonal WSi2(110) with Ti-terminated TiN(111), in which the guest changes", "Ni in place of W at the interfaces of WSi2 (C11b), in which the other material or the faces that meet changes"], "method": "Plane-wave PAW r²SCAN, at a cutoff of 510 eV, with no spin–orbit coupling, zero-point energy or entropy. The periodic cell has 135 sites and one guest for every 0.71 nm² of the interface, 9.0 Å from its images. Its size is fixed, and its second interface, whose atoms are held, is 13.6 Å away across the WSi2. The learned potential PET-MAD proposed forms at the interface from 38 starts. r²SCAN relaxed 4 of those forms, mostly the likeliest to be lowest. The perfect crystal, in a cell of 81 sites, was searched likewise. Throughout, the perfect crystal included, the guest replaces one W atom. It may prefer another sort of site, which isn't compared here. A guest beside a vacancy wasn't tried, and a large one may lie lower there. Nor was it tried on the sites of the TiN or inside that, where it may lie lower. Relaxations ran to 0.015 eV/Å, looser than the program's default, on 6 k-points with a Gaussian smearing of 0.25 eV. Each energy is a single point on 35 k-points, at a smearing of 0.15 eV, with a search for lower electronic states, extrapolated to no smearing. In those the program solves a few k-points and interpolates to the rest, which isn't its default, and the search's trials take a coarser mesh. The other cells' meshes are about as dense. The other methods are such single points on r²SCAN's lowest structures, scaled to their own volume of WSi2: PBEsol (480 eV, lengths × 0.9988) and RPBE (480 eV, lengths × 1.011). Neighbours are an element's atoms up to 1.25 times as far as its nearest. A segregation energy is a form's energy less that of the guest's lowest form in the perfect crystal, so a negative one means that the interface binds it. The perfect crystal's lowest form was also relaxed in r²SCAN in a cell of 432 sites. That changes its lowest energy by +0.01 eV in r²SCAN, +0.02 eV in PBEsol and +0.01 eV in RPBE, and the segregation energies count from there. Whether the guest would dissolve or precipitate isn't tested.", "known_errors": "In our tests on 6 cases at interfaces, twice the area moved the lowest segregation energy by 0.04 eV on average (8% of the mean size, and at most 0.11 eV), and the change in the work of separation by 0.07 eV on average (8% of the mean size, and at most 0.18 eV). Harder searches on other potentials found a form over 0.05 eV lower, in the bulk or at the interface, in none of 20 random cases, and on the faces in 4 of 20. None of those tests had a compound wire or SiO2. In MoSi2 and WSi2 a defect's energy can converge slowly with the cell's size. So a weak binding's sign may differ at a lower coverage. ", "lab_check": "Too few measurements could be compared to pass or fail our segregation energies at interfaces. Against the only one, a loosely measured enthalpy at Al's interface with Al₂O₃, r²SCAN bound the guest too weakly, by 57% of the measured size.", "clean_interface": {"method": "r²SCAN", "surface_cells_of_wire_and_partner": [4, 9], "angle_between_their_shortest_lattice_vectors_deg": 0.2, "wire_strain_percent": 0, "partner_principal_strains_percent": [1.2, 0.4], "wire_thickness_A": 13.6, "partner_thickness_A": 9.6, "wire_atoms_in_a_full_layer": 12, "wire_atoms_added_at_the_interface": 0, "wires_outer_layers": [{"atoms": 12, "spacing_from_the_partners_first_layer_A": 2.34}], "pairs_across_the_interface": {"Si-N": {"shortest_A": 3.49}, "Si-Ti": {"shortest_A": 2.46, "within_3.25_A": {"pairs_per_nm2": 19.7, "mean_A": 2.66}}, "W-N": {"shortest_A": 3.62}, "W-Ti": {"shortest_A": 2.55, "within_3.86_A": {"pairs_per_nm2": 26.8, "mean_A": 3.32}}}, "work_of_separation_J_m2": 4.49, "work_of_parting_one_layer_within_the_wire_J_m2": 4.3, "found_by": "learned potentials' searches over translations and the number of the wire's formula units, with the lowest forms relaxed in r²SCAN. The orientation and termination were chosen, and the interface was kept sharp."}, "in_the_perfect_crystal": [{"form": "in place of W", "r²SCAN": {"site_without_the_guest": {"neighbours": "10 Si at a mean 2.61 Å and 4 W at a mean 3.21 Å", "Voronoi_volume_A3": 13.4}, "guest_to_neighbours_A": {"Si": [2.58, 2.58, 2.58, 2.58, 2.58, 2.58, 2.58, 2.58, 2.62, 2.62], "W": [3.24, 3.24, 3.24, 3.24]}, "guest_Voronoi_volume_A3": 13.0, "largest_move_of_the_host_A": 0.04, "guest_Bader_charge_e": -0.12, "guest_Hirshfeld_moment_muB": 0.0}, "PBEsol": {"guest_Hirshfeld_moment_muB": 0.0}, "RPBE": {"guest_Hirshfeld_moment_muB": 0.0}}], "at_the_interface": [{"form": "in place of W, 1.2 Å from the plane (the roomiest site)", "such_places_per_nm2": 1.41, "r²SCAN": {"site_without_the_guest": {"neighbours": "1 Ti at a mean 2.55 Å, 8 Si at a mean 2.64 Å and 2 W at a mean 3.21 Å", "Voronoi_volume_A3": 14.5}, "guest_off_that_site_A": 0.41, "guest_to_neighbours_A": {"Si": [2.28, 2.28, 2.57, 2.57, 2.58, 2.68, 2.7, 2.71], "Ti": [2.61], "W": [2.94, 2.94]}, "guest_Voronoi_volume_A3": 12.7, "largest_move_of_the_host_A": 0.36, "guest_Bader_charge_e": -0.66, "guest_Hirshfeld_moment_muB": 0.0, "segregation_energy_eV": -2.4}, "PBEsol": {"guest_Hirshfeld_moment_muB": 0.0}, "RPBE": {"guest_Hirshfeld_moment_muB": 0.0}}, {"form": "in place of W, 1.2 Å from the plane", "such_places_per_nm2": 2.82, "r²SCAN": {"site_without_the_guest": {"neighbours": "8 Si at a mean 2.60 Å, 4 Ti at a mean 3.14 Å and 2 W at a mean 3.20 Å", "Voronoi_volume_A3": 14.1}, "guest_to_neighbours_A": {"Si": [2.4, 2.4, 2.56, 2.57, 2.59, 2.61, 2.64, 2.66], "Ti": [2.96, 2.96, 3.63, 3.67], "W": [3.06, 3.08]}, "guest_Voronoi_volume_A3": 13.8, "largest_move_of_the_host_A": 0.07, "guest_Bader_charge_e": -0.42, "guest_Hirshfeld_moment_muB": 0.0, "segregation_energy_eV": -1.04}}, {"form": "in place of W, 1.2 Å from the plane", "such_places_per_nm2": 1.41, "r²SCAN": {"site_without_the_guest": {"neighbours": "8 Si at a mean 2.58 Å, 4 Ti at a mean 3.19 Å and 2 W at a mean 3.16 Å", "Voronoi_volume_A3": 14.0}, "guest_to_neighbours_A": {"Si": [2.39, 2.39, 2.54, 2.54, 2.56, 2.58, 2.58, 2.58], "W": [2.99, 2.99], "Ti": [3.08, 3.08, 3.67, 3.75]}, "guest_Voronoi_volume_A3": 13.6, "largest_move_of_the_host_A": 0.07, "guest_Bader_charge_e": -0.4, "guest_Hirshfeld_moment_muB": 0.0, "segregation_energy_eV": -0.74}}, {"form": "in place of W, 3.5 Å from the plane (the tightest site)", "such_places_per_nm2": 1.41, "r²SCAN": {"site_without_the_guest": {"neighbours": "10 Si at a mean 2.60 Å and 4 W at a mean 3.20 Å", "Voronoi_volume_A3": 13.3}, "guest_to_neighbours_A": {"Si": [2.36, 2.4, 2.42, 2.58, 2.59, 2.6, 2.61, 2.62, 2.69], "W": [3.03, 3.04, 3.4, 3.41]}, "guest_Voronoi_volume_A3": 12.8, "largest_move_of_the_host_A": 0.22, "guest_Bader_charge_e": -0.23, "guest_Hirshfeld_moment_muB": 0.0, "segregation_energy_eV": -0.06}}], "lowest_form": {"segregation_energy_eV": {"r²SCAN": -2.4, "PBEsol": -2.21, "RPBE": -2.07}, "agreement": "The methods agree on the sign. In r²SCAN, PBEsol and RPBE the interface binds the guest. They span 0.33 eV, or 14% of the largest."}, "cohesion": {"method": "The cell is parted between its two materials by 13 Å of vacuum, with a dipole correction, and relaxed. The change in the work of separation is the guest's energy on the faces less that in its lowest form at the interface (Rice and Wang's measure), so a positive one strengthens it and a negative one embrittles it. This is ideal brittle parting, with no plasticity, and it matters only as far as the guest gathers there. r²SCAN relaxed 3 of the potential's forms on the faces. The two materials stay joined at the cell's second interface.", "lab_check": "This sort missed its lab check, of the sign of a guest's effect on adhesion. With the guest in the lowest form that counted on either face, r²SCAN (in some cases r²SCAN+rVV10) had the right sign in 12 of 13 cases where it lowers a measured adhesion, and in 6 of 11 where it raises one (3 of 11 before we found values on oxides' faces unsound, and stopped counting them). With the guest kept on the wire's face those were 9 of 13 and 9 of 11. Most of the measurements are loose, and a bare face can be far more reactive than a real one.", "doubts": ["Some of these results are doubtful; see the notes after them."], "with_the_guest_on_the_face_of_the_wire": {"form": "in place of W, 0.4 Å beneath the outermost plane of the face of WSi2, though open to the vacuum", "r²SCAN": {"site_without_the_guest": {"neighbours": "8 Si at a mean 2.58 Å and 2 W at a mean 3.15 Å"}, "guest_to_neighbours_A": {"Si": [2.31, 2.31, 2.61, 2.61, 2.61, 2.62, 2.64, 2.64], "W": [2.97, 2.97]}, "largest_move_of_the_host_A": 0.05, "guest_Bader_charge_e": -0.41, "guest_Hirshfeld_moment_muB": 0.0, "change_in_work_function_eV": 0.17, "segregation_energy_eV": -3.06}, "PBEsol": {"guest_Hirshfeld_moment_muB": 0.0}, "RPBE": {"guest_Hirshfeld_moment_muB": 0.0}, "change_in_work_of_separation_eV_per_guest": {"r²SCAN": -0.66, "PBEsol": -0.67, "RPBE": -0.59}, "at_this_coverage": {"r²SCAN": {"J_m2": -0.15, "percent_of_the_clean_work": -3.3}}, "agreement": "The methods agree on the sign. In r²SCAN, PBEsol and RPBE it lowers the work of separation of the interface. They span 0.08 eV, or 12% of the largest."}, "with_the_guest_on_the_face_of_the_other_material": {"form": "1.7 Å beyond the outermost plane of the face of TiN, with one W site left empty on the other face", "r²SCAN": {"site_without_the_guest": {"neighbours": "8 Si at a mean 2.58 Å and 2 W at a mean 3.15 Å"}, "guest_to_neighbours_A": {"Ti": [2.41, 2.43, 2.43]}, "largest_move_of_the_host_A": 0.23, "guest_Bader_charge_e": -0.92, "guest_Hirshfeld_moment_muB": 0.52, "change_in_work_function_eV": -0.27, "segregation_energy_eV": -0.64}, "PBEsol": {"guest_Hirshfeld_moment_muB": 0.25}, "RPBE": {"guest_Hirshfeld_moment_muB": 0.37}, "change_in_work_of_separation_eV_per_guest": {"r²SCAN": 1.77, "PBEsol": 1.92, "RPBE": 1.42}, "at_this_coverage": {"r²SCAN": {"J_m2": 0.4, "percent_of_the_clean_work": 8.9}}, "agreement": "The methods agree on the sign. In r²SCAN, PBEsol and RPBE it raises the work of this parting, which isn't the easiest. They span 0.50 eV, or 26% of the largest."}, "notes_on_the_results": {"doubts": ["In r²SCAN, PBEsol and RPBE, on the faces, the cell without the guest is magnetic, and the guest can change its moments.", "The clean WSi2 parts more easily within itself, so this isn't where the joint would break, and its own atoms may also gain by staying on the other face."]}}, "structure": {"about": "The lowest form at the interface, relaxed in r²SCAN, in Å, from the guest outwards. The interface is normal to z.", "cell": [[9.029, 0.0, 0.0], [4.46, 7.851, 0.0], [1.113, 0.648, 23.214]], "atoms": "Ni 0.00 0.00 0.00; Si -1.11 -0.65 -1.88; Si 1.12 0.65 -1.87; Si -2.16 1.28 0.54; Si 0.05 -2.51 0.54; Si 2.18 1.27 0.55; Ti 0.00 0.00 2.61; Si -2.26 -1.32 0.57; Si -0.04 2.65 0.56; Si 2.28 -1.34 0.56; W -1.14 1.96 -1.87; W 1.15 -1.96 -1.87; Si -3.38 0.65 -1.83; Si -1.10 -3.26 -1.83; Si 1.11 3.26 -1.83; Si 3.39 -0.64 -1.83; Ti 3.00 0.00 2.76; Ti 1.48 2.62 2.76; Ti -1.50 -2.61 2.76; Ti -3.01 -0.01 2.76; Ti 1.53 -2.60 2.77; Ti -1.50 2.62 2.77; W 0.01 0.00 -4.14; N -1.47 -0.86 3.89; N 1.49 -0.86 3.89; N -0.01 1.72 3.89; W -3.33 -1.94 -1.86; W 3.35 1.95 -1.86; W 2.24 3.92 0.38; W 4.52 0.01 0.38; Si -2.25 1.31 -4.13; Si 0.03 -2.61 -4.13; Si -0.02 2.61 -4.13; Si 2.26 -1.31 -4.13; Si -2.25 -1.31 -4.14; Si 2.26 1.32 -4.15; N 2.99 1.74 3.88; N 0.03 -3.48 3.87; N -3.01 1.74 3.87; Si -4.51 -2.63 0.20; Si 4.52 2.63 0.22; Ti 1.49 0.87 5.08; Ti 0.01 -1.73 5.09; Ti -1.50 0.87 5.09; Ti -4.49 -2.61 2.67; Ti 4.48 2.61 2.69; N -2.99 -3.49 3.90; N -4.51 -0.87 3.90; W -4.51 0.00 -4.13; W -2.22 -3.92 -4.13; Ti -3.00 -1.74 5.08; Ti 3.03 -1.75 5.09; Ti -0.02 3.50 5.09; N 0.00 0.00 6.34; Si -1.10 -0.64 -6.40; Si 1.13 0.66 -6.41; Si -4.48 -2.61 -4.13; Si 4.48 2.61 -4.13; Si 5.64 3.28 -1.88; Si -5.64 -3.28 -1.89; W 1.15 -1.96 -6.41; W -1.14 1.97 -6.41; Ti 4.51 0.89 5.06; Ti 3.00 3.49 5.06; N -1.50 -2.61 6.32; N -3.01 -0.01 6.32; N 3.01 -0.01 6.32; N 1.47 2.62 6.33; N 1.53 -2.61 6.32; N -1.51 2.62 6.32; Si 3.40 -0.64 -6.42; Si 1.13 3.28 -6.42; Si -1.11 -3.28 -6.42; Si -3.40 0.66 -6.42; W -3.37 -1.96 -6.40; W 3.38 1.97 -6.41; Ti -1.49 -0.86 7.60; W 6.74 3.92 0.36; Ti -0.02 1.74 7.61; Ti 1.50 -0.87 7.61; N -5.98 -3.48 3.90; N 4.50 2.62 6.30; N -4.50 -2.62 6.33; Ti 2.98 1.73 7.53; Ti 0.03 -3.47 7.53; Ti -3.00 1.74 7.53; Ti 5.99 3.49 5.06; W 0.02 0.01 -8.66; W -6.74 -3.92 -4.14; Ti -2.98 -3.49 7.57; Ti -4.51 -0.87 7.57; N 1.50 0.88 8.78; N 0.01 -1.75 8.79; N -1.51 0.88 8.79; Si -2.26 -1.31 -8.64; Si 0.02 -2.62 -8.70; Si -2.26 1.31 -8.70; Si 2.27 -1.30 -8.70; Si -0.01 2.62 -8.70; Si 2.26 1.32 -8.74; Si 5.62 3.27 -6.40; Si -5.63 -3.27 -6.40; N -3.00 -1.75 8.79; N 3.02 -1.74 8.79; N -0.03 3.49 8.79; W -2.22 -3.93 -8.69; W -4.51 0.01 -8.69; N 4.50 0.85 8.73; N 2.96 3.50 8.73; Ti 0.02 0.01 9.99; Si -4.47 -2.60 -8.63; Si 4.49 2.62 -8.74; Ti -6.00 -3.49 7.58; Ti -1.48 -2.63 9.90; Ti -3.02 0.01 9.90; Ti 3.02 0.02 9.94; Ti 1.51 -2.64 9.93; Ti 1.51 2.61 9.94; Ti -1.55 2.62 9.93; Si -1.14 -0.66 -10.75; Ti 4.49 2.61 9.69; Si 1.10 0.64 -11.03; W 1.14 -1.95 -10.91; W -1.14 1.96 -10.91; N 6.01 3.50 8.72; Ti -4.51 -2.62 10.02; Si -1.13 -3.24 -11.04; Si -3.38 0.62 -11.04; W -3.36 -1.95 -10.89; Si 3.43 -0.72 -11.06; Si 1.07 3.34 -11.06; W 3.38 1.97 -10.97; W -6.75 -3.93 -8.66; Si -5.60 -3.26 -10.73; Si 5.68 3.31 -11.06"}, "run_times": ["relaxations with the learned potential PET-MAD, which propose the guest's sites, 3 runs (81 to 135 atoms): 71 to 291 s each on 16 vCPUs (AMD EPYC).", "r²SCAN relaxation, 5 runs (81 to 135 atoms): 79 to 676 s each on 8 vCPUs (AMD EPYC, Intel Xeon, Intel Xeon Platinum 8488C).", "r²SCAN single point, with a search for lower electronic states, in the DFT code, 2 runs (81 atoms): 254 to 464 s each on 8 vCPUs (AMD EPYC).", "r²SCAN single point, with a search for lower electronic states, in the DFT code, 2 runs (81 to 135 atoms): 147 to 604 s each on 16 vCPUs (AMD EPYC).", "PBEsol stresses of the perfect crystal, for its lattice, in the DFT code (3 atoms): 22 s on 16 vCPUs (AMD EPYC).", "PBEsol single point, with a search for lower electronic states, in the DFT code, 3 runs (81 atoms): 102 to 503 s each on 8 vCPUs (AMD EPYC, Intel Xeon).", "RPBE stresses of the perfect crystal, for its lattice, in the DFT code (3 atoms): 25 s on 16 vCPUs (AMD EPYC).", "RPBE single point, with a search for lower electronic states, in the DFT code, 3 runs (81 atoms): 206 to 335 s each on 8 vCPUs (AMD EPYC, Intel Xeon, Intel Xeon Platinum 8259CL).", "r²SCAN relaxation, in which at least one calculation stopped for want of memory, 4 runs: 490 to 1,897 s each on 8 vCPUs (Intel Xeon).", "r²SCAN relaxation, 5 runs (135 atoms): 298 to 2,493 s each on 16 vCPUs (AMD EPYC, Intel Xeon).", "r²SCAN single point, with a search for lower electronic states, in the DFT code, 9 runs (81 to 432 atoms): 19 to 145 s each on one H100.", "PBEsol single point, with a search for lower electronic states, in the DFT code, 6 runs (81 to 432 atoms): 18 to 67 s each on one H100.", "PBEsol single point, with a search for lower electronic states, in the DFT code (135 atoms): 356 s on 16 vCPUs (AMD EPYC).", "RPBE single point, with a search for lower electronic states, in the DFT code, 6 runs (81 to 432 atoms): 17 to 63 s each on one H100.", "RPBE single point, with a search for lower electronic states, in the DFT code (135 atoms): 429 s on 16 vCPUs (AMD EPYC).", "r²SCAN relaxation, 5 runs (135 to 432 atoms): 42 to 55 s each on one H100.", "r²SCAN single point, with a search for lower electronic states, in the DFT code (135 atoms): 134 s on one H200.", "PBEsol single point, with a search for lower electronic states, in the DFT code (135 atoms): 50 s on one H200.", "RPBE single point, with a search for lower electronic states, in the DFT code (135 atoms): 58 s on one H200."]}